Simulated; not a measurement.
{"formula": "AgHg2BS4", "space_group": "Pmn2_1", "property": "phonon spectrum", "method": {"name": "harmonic phonons by finite displacements in r²SCAN", "program": "The DFT code for the forces and phonopy 4.13 for the dynamical matrices, with our own scripts for the force constants, their interpolation and the sums", "known_error": "In our tests of r²SCAN on insulators without moments, the highest optical frequency at Γ, without any longitudinal shift, was typically 1.3% from the measured one (91 crystals) and the entropy at 298 K 1.2% (62), with nine in ten within about 6 and 4%, but one soft polar mode was 30% too low. Those tests had phonopy's usual interpolation, and not this one, which hasn't been tested against measurement. It's least sure for the softest sound waves, which it can make too stiff or too soft, and so for the displacements, above all in layers, chains or molecules."}, "notes": ["The force constants are from frozen waves at 8 distinct wavevectors, on a superlattice that is at least 12 Å across.", "The LO–TO splitting is from Born charges and ε∞ found by perturbation theory with r²SCAN.", "The optical frequencies at Γ are without the shift of the longitudinal modes.", "The sums over the modes are given whether or not the crystal survives to each temperature, and leave out anharmonicity and thermal expansion.", "An instability between the calculated wavevectors could be missed, as could a weak one to a uniform strain.", "The Debye temperature is that of a Debye spectrum with the same mean frequency, and can lie far from the usual one, which rests on the sound waves.", "Wavevectors q are in the reciprocal axes of the conventional cell.", "The values leave out spin–orbit coupling.", "The remaining notes are on the crystal's structure and ground state.", "r²SCAN puts Cu's and Ag's filled d levels too high, so such a compound's gap is typically 0.6 to 1.1 eV too narrow, and can close."], "values": {"has_imaginary_modes": false, "highest_frequency_cm-1": 632, "optical_frequencies_at_gamma_cm-1": [19, 24, 28, 30, 38, 40, 40, 46, 56, 58, 58, 61, 67, 76, 83, 124, 136, 160, 168, 190, 202, 214, 216, 220, 222, 230, 263, 266, 268, 305, 306, 306, 309, 329, 329, 335, 346, 396, 398, 579, 592, 593, 596, 608, 624], "highest_longitudinal_frequency_at_gamma_cm-1": 632, "frequencies_at_zone_boundary_cm-1": {"q = (1/2, 1/2, 1/2)": [16, 16, 32, 32, 33, 33, 38, 38, 42, 42, 58, 58, 64, 64, 67, 67, 92, 92, 167, 167, 184, 184, 207, 207, 214, 214, 226, 226, 254, 254, 267, 267, 297, 297, 305, 305, 318, 318, 330, 330, 398, 398, 589, 589, 609, 609, 620, 620], "q = (0, 1/2, 1/2)": [17, 17, 28, 28, 30, 30, 33, 33, 40, 40, 59, 59, 60, 60, 67, 67, 91, 91, 172, 172, 183, 183, 204, 204, 215, 215, 222, 222, 254, 254, 262, 262, 298, 298, 298, 298, 321, 321, 331, 331, 400, 400, 598, 598, 611, 611, 615, 615], "q = (0, 0, 1/2)": [18, 18, 28, 28, 28, 28, 34, 34, 37, 37, 53, 53, 62, 62, 66, 66, 88, 88, 160, 160, 168, 168, 209, 209, 214, 214, 217, 217, 254, 254, 269, 269, 299, 299, 307, 307, 320, 320, 333, 333, 400, 400, 593, 593, 607, 607, 621, 621], "q = (1/2, 1/2, 0)": [19, 19, 28, 28, 35, 35, 39, 39, 46, 46, 54, 54, 62, 62, 74, 74, 81, 81, 149, 149, 187, 187, 197, 197, 202, 202, 229, 229, 244, 244, 270, 270, 295, 295, 311, 311, 329, 329, 340, 340, 395, 395, 581, 581, 599, 599, 622, 622], "q = (0, 1/2, 0)": [19, 23, 24, 27, 27, 33, 36, 36, 38, 41, 52, 56, 62, 64, 65, 69, 78, 84, 145, 172, 172, 180, 195, 200, 207, 216, 221, 222, 237, 255, 261, 266, 293, 304, 307, 311, 315, 335, 339, 343, 395, 398, 586, 587, 600, 601, 618, 625], "q = (1/2, 0, 1/2)": [24, 24, 28, 28, 33, 33, 36, 36, 39, 39, 59, 59, 61, 61, 68, 68, 88, 88, 162, 162, 173, 173, 206, 206, 213, 213, 223, 223, 252, 252, 270, 270, 296, 296, 311, 311, 321, 321, 332, 332, 398, 398, 584, 584, 613, 613, 615, 615], "q = (1/2, 0, 0)": [25, 25, 29, 29, 34, 34, 38, 38, 42, 42, 54, 54, 61, 61, 73, 73, 75, 75, 150, 150, 170, 170, 192, 192, 207, 207, 226, 226, 249, 249, 271, 271, 304, 304, 314, 314, 327, 327, 341, 341, 396, 396, 577, 577, 603, 603, 615, 615]}, "dispersion_cm-1": {"(ζ, 0, 0)": {"ζ = 0": [0, 0, 0, 19, 28, 28, 30, 38, 40, 40, 46, 58, 59, 60, 61, 67, 76, 83, 136, 161, 161, 168, 190, 202, 214, 216, 222, 225, 230, 263, 266, 268, 305, 306, 306, 310, 329, 329, 335, 346, 396, 398, 579, 592, 593, 608, 614, 624], "ζ = 1/4*": [17, 19, 23, 29, 30, 33, 38, 38, 39, 40, 48, 57, 58, 63, 64, 69, 76, 81, 140, 158, 166, 169, 189, 202, 208, 213, 225, 225, 234, 259, 269, 269, 304, 305, 309, 312, 328, 329, 337, 345, 396, 397, 577, 586, 595, 610, 615, 617], "ζ = 1/2": [25, 25, 29, 29, 34, 34, 38, 38, 42, 42, 54, 54, 61, 61, 73, 73, 75, 75, 150, 150, 170, 170, 192, 192, 207, 207, 226, 226, 249, 249, 271, 271, 304, 304, 314, 314, 327, 327, 341, 341, 396, 396, 577, 577, 603, 603, 615, 615]}, "(0, ζ, 0)": {"ζ = 0": [0, 0, 0, 19, 24, 28, 30, 38, 40, 40, 46, 56, 58, 59, 61, 67, 76, 84, 124, 161, 168, 168, 190, 202, 214, 219, 220, 226, 230, 263, 266, 269, 305, 306, 306, 309, 329, 329, 335, 346, 396, 398, 579, 593, 596, 600, 608, 632], "ζ = 1/4*": [16, 20, 21, 25, 28, 31, 36, 37, 38, 44, 47, 52, 57, 62, 63, 67, 77, 84, 135, 166, 170, 175, 190, 207, 210, 214, 224, 226, 229, 260, 263, 267, 298, 303, 310, 310, 319, 334, 336, 345, 395, 398, 581, 591, 599, 601, 612, 628], "ζ = 1/2": [19, 23, 24, 27, 27, 33, 36, 36, 38, 41, 52, 56, 62, 64, 65, 69, 78, 84, 145, 172, 172, 180, 195, 200, 207, 216, 221, 222, 237, 255, 261, 266, 293, 304, 307, 311, 315, 335, 339, 343, 395, 398, 586, 587, 600, 601, 618, 625]}, "(0, 0, ζ)": {"ζ = 0": [0, 0, 0, 19, 24, 28, 32, 38, 40, 40, 47, 56, 58, 61, 61, 67, 77, 83, 124, 136, 168, 185, 195, 208, 214, 216, 220, 222, 230, 263, 266, 268, 305, 306, 307, 309, 329, 329, 335, 347, 396, 398, 585, 592, 596, 608, 609, 624], "ζ = 1/4*": [16, 19, 20, 27, 28, 30, 34, 36, 37, 44, 48, 57, 58, 62, 64, 67, 73, 87, 138, 147, 168, 182, 200, 208, 214, 215, 219, 219, 240, 261, 267, 269, 302, 303, 305, 312, 322, 326, 333, 341, 399, 399, 588, 594, 601, 608, 613, 623], "ζ = 1/2": [18, 18, 28, 28, 28, 28, 34, 34, 37, 37, 53, 53, 62, 62, 66, 66, 88, 88, 160, 160, 168, 168, 209, 209, 214, 214, 217, 217, 254, 254, 269, 269, 299, 299, 307, 307, 320, 320, 333, 333, 400, 400, 593, 593, 607, 607, 621, 621]}}, "density_of_states": {"bin_width_cm-1": 40, "percent_of_modes": [18, 17, 3, 2, 7, 12, 8, 9, 7, 4, 0, 0, 0, 0, 5, 8]}, "mean_frequency_cm-1": 225, "mean_frequency_by_element_cm-1": {"Ag": 66, "Hg": 56, "B": 549, "S": 267}, "debye_temperature_of_the_mean_frequency_K": 431, "widest_gap_cm-1": 176, "branch_groups": [{"branches": 18, "range_cm-1": [0, 92], "kinetic_energy_percent": {"Hg": 63, "Ag": 30}}, {"branches": 14, "range_cm-1": [124, 271], "kinetic_energy_percent": {"S": 88}}, {"branches": 8, "range_cm-1": [292, 347], "kinetic_energy_percent": {"S": 96}}, {"branches": 2, "range_cm-1": [395, 400], "kinetic_energy_percent": {"S": 99}}, {"branches": 6, "range_cm-1": [576, 632], "kinetic_energy_percent": {"B": 86, "S": 13}}], "zero_point_energy_meV_per_atom": 41.8, "vibrational_free_energy_meV_per_atom": {"50 K": 40, "100 K": 34, "200 K": 11, "298 K": -21, "600 K": -161, "1000 K": -403}, "vibrational_entropy_J_per_K_mol_atoms": {"50 K": 8.3, "100 K": 15.9, "200 K": 27.4, "298 K": 35.6, "600 K": 51.8, "1000 K": 64.2}, "isochoric_heat_capacity_J_per_K_mol_atoms": {"50 K": 8.7, "100 K": 13.6, "200 K": 19.3, "298 K": 21.8, "600 K": 24.0, "1000 K": 24.6}, "isochoric_specific_heat_at_298_K_J_per_g_K": 0.269, "mean_on_site_force_constant_N_per_m": {"Ag": 41, "Hg": 69, "B": 205, "S": 155}, "rms_displacement_along_one_axis_at_298_K_Å": {"Ag": 0.184, "Hg": 0.174, "B": 0.099, "S": 0.119}, "rms_displacement_along_one_axis_at_0_K_Å": {"Ag": 0.056, "Hg": 0.047, "B": 0.06, "S": 0.052}, "rms_displacement_by_axis_at_298_K_Å": {"Ag": {"a": 0.185, "b": 0.208, "c": 0.153}, "Hg": {"a": 0.178, "b": 0.185, "c": 0.16}, "B": {"a": 0.102, "b": 0.097, "c": 0.097}, "S": {"a": 0.119, "b": 0.128, "c": 0.11}}}, "structure": {"cell": {"a": 7.796, "b": 6.621, "c": 6.456}, "sites": [["Ag", "2a", 0, 0.148, 0], ["Hg", "4b", 0.2432, 0.2992, 0.4694], ["B", "2a", 0, 0.8108, 0.4944], ["S", "2a", 0, 0.0816, 0.6084], ["S", "2a", 0, 0.8099, 0.1947], ["S", "4b", 0.2088, 0.6784, 0.5848]], "relaxed_in": "r²SCAN", "starting_structure": "a calculated one from the Alexandria database"}, "ground_state": {"method": "r²SCAN", "program": "dft", "energy_above_hull_meV_per_atom": 29, "magnetic_order": "none"}, "notes_on_the_results": {"notes": ["For the interpolation, each force constant, apart from the dipoles' part, which is summed by Ewald's method, is shared among its pair's periodic images, with weights that fall as the seventh power of their distance, and the shares are then adjusted to meet Born and Huang's conditions of rotational invariance and zero stress. That leaves the modes at the superlattice's own wavevectors as they were calculated.", "The zone's boundary is listed only where a wave doubles the cell. The softest mode there has 74% of its kinetic energy on Hg and 18% on Ag.", "The dispersion's lines are in the reciprocal axes of the conventional cell, and run from Γ up to the wave that doubles the primitive cell. A point with * is interpolated, which is least sure for the lowest branches, and can make a real mode imaginary, or an imaginary one real. At ζ = 0 the longitudinal modes have their shift for that direction."]}, "run_times": {"this_property": ["r²SCAN single point, 119 runs: from 21 s (16 atoms, 192 k-points) to 2.4 min (32 atoms, 96 k-points) on 16 vCPUs, summing to 1.9 h.", "r²SCAN DFPT permittivity and Born charges with their ground state (16 atoms, 72 k-points, 180-point k-mesh for the density and further k-points of its own for the field's response): 4.5 min on 4 vCPUs (AMD EPYC 9R45).", "phonopy, phonon spectrum and thermal properties from given force constants (16 atoms): 3 s on 4 vCPUs (AMD EPYC).", "phonopy, phonon spectrum and thermal properties from given force constants (16 atoms): 16 s on 1 vCPU (Intel Xeon).", "phonopy, phonon density of states from given force constants (16 atoms): 3 s on 1 vCPU (Intel Xeon).", "phonopy, phonon dispersion from given force constants (16 atoms): 1 s on 1 vCPU (Intel Xeon).", "Together these used 30 vCPU-hours."]}}